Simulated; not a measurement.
{"series": "Guests making the same hops into vacancies of amorphous W₂N, in which only the guest changes", "guest": "In", "host": "amorphous W₂N", "what": "One In atom on a site of W, hopping into a vacancy of that site's element beside it. A real glass needn't diffuse by vacancies, which can close up, above all when it's warm.", "method": "Plane-wave PAW DFT in our DFT code, in neutral cells at the host's own lattice, with a Gaussian smearing of 0.1 eV and no vibrational terms. r²SCAN relaxed the atoms to about 0.025 eV/Å, and ran climbing-image elastic bands to 0.06, at the one k-point (¼, ¼, ¼) and without the program's default test that a top has only one unstable direction. Its energies are single points with a search for lower electronic states, on a shifted 2×2×2 mesh, with a smooth cutoff centred on 510 eV, and are extrapolated to no smearing. PBEsol and RPBE have the same structures, scaled to the host's volume in that functional, with no relaxation or search of their own, so a very low barrier can come out negative. They start from r²SCAN's state, or for a foreign guest from V to Ni afresh, with a moment on it.", "search": "The learned potential PET-MAD-S 1.6 tried 24 random vacancies, each with up to three of its nearest like atoms. 23 stayed open at both ends of a hop with a barrier, and each took its easiest such hop. r²SCAN ran 12 of them for the host's own atom, and these are among those that it confirmed. So they aren't a fair sample of all its sites, and probably favour that atom over a guest. A guest starts from that atom's band. The potential also relaxed three bowed paths for it, and r²SCAN ran the lowest that went another way, if that was about as low. Other neighbours' hops, and the vacancy's way back round the guest, weren't tried.", "definitions": "The substitution energy is that of exchanging a host atom for the guest, with both elements as reservoirs. It and the binding count from any lower state to which the host relaxed once its atom was put back (host_settled_by_eV). A vacancy's formation energy is against its own element too. The binding is positive where the guest makes the vacancy cheaper to form. The barrier is the path's top over its start. The activation over the host's own atom is the guest's barrier, less that atom's on the same hop and less the binding. An element's reference is its crystal, relaxed in each functional: body-centred tetragonal In; body-centred cubic W. A rate is (kT/h) exp(−barrier/kT), with that prefactor assumed, for a guest that is already at the start. It ignores the hop back, and so is no rate of diffusion. Neighbours lie within 0.45 Å of the sum of the two covalent radii. Charges and volumes are Bader's, and are null where the program warned of unstable basins at or beside the guest, and for Be, whose charges proved erratic. Moments are Hirshfeld's, and in a host that is otherwise no magnet a small one on the cell alone may be an artefact. atoms_near lists those within 3.6 Å of the guest, by their x, y and z from it in Å. band is at the one k-point, and gives each image's distance of the guest from its start in Å, and its energy in eV. Of the other bands, an unfinished one was usually stopped as too high, so its top is no saddle, and one to no well ends under 0.05 eV below its top. band's_warnings are the program's own codes. estimated_change_at_a_relaxed_volume_eV comes from the pressures and the bulk modulus, and isn't included in any value.", "lab_check": "This sort of host hasn't been checked. In metallic glasses, changes between guests in the main method's mean activation over the host's own atom missed those in measured activation energies of diffusion by 105% of their size.", "known_errors": "Sites differ, and one guest's barriers in one host scatter by a median 60% of their mean. A missed path leaves a barrier too high. Twice as many bowed paths from another seed moved 48 barriers by a mean of 0.000 eV (0.0% of their mean size). Going from the one k-point to the mesh moved 1309 barriers of voids and vacancies by a mean of 0.05 eV (5% of their mean size), and a 3×3×3 mesh then moved 16 voids' barriers by a mean of 0.02 eV (1% of their mean size). VASP's r²SCAN, on the same structures, differed from 23 barriers by a mean of 0.005 eV (0.5% of their mean size). The test of a top's order left 13 voids' barriers unchanged, 12 of them in metallic glasses. Three more, in trial cells of nitrides, gave no comparison, as the repeat found a lower start. No larger cell was tried.", "the_host": {"cells": "3 periodic cells with no surface, chosen from four or five for a low energy and no strong Bragg peak, though so small a cell can be partly ordered or demixed. Learned potentials quenched them from the melt (PET-MAD-S 1.6 at about 300 K/ps), with springs to keep hot anions from pairing. The learned PET-MAD-S 1.6 annealed each briefly and kept whichever of 520 or more local disturbances, swaps of unlike atoms among them, lowered it, and r²SCAN relaxed it to about zero stress. Such a glass can still settle further, and a deposited film can be more porous, less pure or crystalline.", "atoms_in_a_cell": {"N": 36, "W": 72}, "in_r²SCAN_without_spin": {"density_g_cm3": 16.05, "one_cell's_rough_bulk_modulus_GPa": 280, "states_at_the_Fermi_level_per_eV_and_atom": 0.44, "mean_Bader_charges_e": {"N": -1.51, "W": 0.76}}}, "over_the_hops": {"on_W_sites": {"substitution_energy_eV": {"count": 4, "mean": {"r²SCAN": 0.99, "PBEsol": 1.08, "RPBE": 1.24}, "r²SCAN's_range": [0.55, 1.33], "r²SCAN's_standard_error": 0.16, "methods'_agreement_beyond_0.05_eV": {"on_each_member's_sign": {"agree": 4, "disagree": 0}, "on_each_pair's_order": {"agree": 4, "disagree": 1, "too_close_to_tell": 1}}}, "binding_to_the_vacancy_eV": {"count": 3, "mean": {"r²SCAN": 0.42, "PBEsol": 0.51, "RPBE": 0.46}, "r²SCAN's_range": [0.27, 0.57], "r²SCAN's_standard_error": 0.09, "methods'_agreement_beyond_0.05_eV": {"on_each_member's_sign": {"agree": 3, "disagree": 0}, "on_each_pair's_order": {"agree": 2, "disagree": 1}}}, "barrier_eV": null, "activation_over_the_host's_own_atom_eV": null}}, "hops": [{"hop": 1, "cell": 1, "between_sites_of": "W", "no_barrier": "From both sites the guest relaxed to within 1 Å of one place, so it makes no hop between them.", "no_binding": "The guest's places with and without the vacancy are 1.8 Å apart, so the difference between two sites might count as binding.", "doubts": ["At the start, the guest lies over 1 Å from its place in the hop of the host's own atom."], "substitution_energy_eV": {"r²SCAN": 1.33, "PBEsol": 1.27, "RPBE": 1.5}, "barrier_of_the_host's_own_atom_eV": {"r²SCAN": 1.27, "PBEsol": 1.15, "RPBE": 1.23}, "vacancy's_formation_energy_with_no_guest_eV": {"r²SCAN": 0.19, "PBEsol": 0.34, "RPBE": 0.08}, "in_r²SCAN": {"with_no_vacancy": {"distance_from_the_site_Å": 0.6, "neighbours": {"W": {"count": 10, "shortest_Å": 2.64, "mean_Å": 2.83}}, "charge_e": 0.06, "volume_Å³": 15.3, "moment_μB": 0.0}, "at_the_start": {"neighbours": {"N": {"count": 1, "shortest_Å": 2.44, "mean_Å": 2.44}, "W": {"count": 8, "shortest_Å": 2.74, "mean_Å": 2.91}}, "charge_e": 0.33, "volume_Å³": 18.1, "moment_μB": 0.0, "atoms_near": "N -0.79 -0.35 2.28; N 0.21 0.51 -2.62; W 1.20 0.49 2.41; W 1.77 -0.76 -2.01; N 0.28 2.20 1.69; W -1.07 2.07 -1.62; W -1.31 -0.91 -2.35; W -1.71 1.46 1.77; W 2.36 -1.46 0.90; W 0.46 -2.78 -0.92; N -1.58 -2.33 -0.96; W 0.12 -2.30 2.45"}}}, {"hop": 2, "cell": 1, "between_sites_of": "W", "no_barrier": "From both sites the guest relaxed to within 1 Å of one place, so it makes no hop between them.", "substitution_energy_eV": {"r²SCAN": 1.05, "PBEsol": 1.05, "RPBE": 1.28}, "binding_to_the_vacancy_eV": {"r²SCAN": 0.57, "PBEsol": 0.53, "RPBE": 0.58}, "barrier_of_the_host's_own_atom_eV": {"r²SCAN": 1.78, "PBEsol": 1.6, "RPBE": 1.62}, "vacancy's_formation_energy_with_no_guest_eV": {"r²SCAN": 1.09, "PBEsol": 1.42, "RPBE": 1.06}, "in_r²SCAN": {"with_no_vacancy": {"distance_from_the_site_Å": 0.1, "neighbours": {"W": {"count": 12, "shortest_Å": 2.65, "mean_Å": 2.94}}, "charge_e": 0.03, "volume_Å³": 16.2, "moment_μB": 0.0}, "at_the_start": {"neighbours": {"W": {"count": 11, "shortest_Å": 2.65, "mean_Å": 3.01}}, "charge_e": 0.11, "volume_Å³": 18.1, "moment_μB": 0.0, "atoms_near": "W -1.51 1.57 1.51; W 2.32 -1.16 -0.87; W 1.07 1.24 -2.25; W -1.90 -1.48 1.47; W -0.08 -2.86 -0.74; W 1.00 -2.30 1.65; W -0.52 -0.83 -2.84; W 0.42 3.15 -0.04; W -0.17 -0.25 3.21; W 2.66 0.33 1.84; N 2.21 2.44 -0.81; W 0.92 2.26 2.46; W -2.73 -1.95 -1.07"}}}, {"hop": 3, "cell": 2, "between_sites_of": "W", "no_barrier": "From both sites the guest relaxed to within 1 Å of one place, so it makes no hop between them.", "substitution_energy_eV": {"r²SCAN": 1.02, "PBEsol": 1.37, "RPBE": 1.31}, "binding_to_the_vacancy_eV": {"r²SCAN": 0.41, "PBEsol": 0.62, "RPBE": 0.47}, "barrier_of_the_host's_own_atom_eV": {"r²SCAN": 2.74, "PBEsol": 2.79, "RPBE": 2.66}, "vacancy's_formation_energy_with_no_guest_eV": {"PBEsol": 0.62, "RPBE": 0.01}, "in_r²SCAN": {"with_no_vacancy": {"distance_from_the_site_Å": 0.2, "neighbours": {"N": {"count": 1, "shortest_Å": 2.32, "mean_Å": 2.32}, "W": {"count": 12, "shortest_Å": 2.84, "mean_Å": 3.03}}, "charge_e": 0.38, "volume_Å³": 16.2, "moment_μB": 0.0}, "at_the_start": {"neighbours": {"N": {"count": 1, "shortest_Å": 2.3, "mean_Å": 2.3}, "W": {"count": 9, "shortest_Å": 2.8, "mean_Å": 2.96}}, "charge_e": 0.37, "volume_Å³": 17.4, "moment_μB": 0.0, "atoms_near": "N -0.61 0.65 -2.12; N 0.04 -1.29 2.27; W 1.86 -1.56 1.40; W -2.38 0.71 1.39; W 0.10 -1.11 -2.64; W -0.01 2.67 1.15; W -1.32 2.31 -1.29; W 2.67 -0.56 -1.14; W 2.41 1.31 1.28; W 0.40 0.60 2.95; W -1.79 -1.89 1.85; N 2.18 -2.47 -0.41; W 1.64 2.94 -1.07; N -2.94 1.97 -0.15; W -0.86 -3.31 -1.03"}}}, {"hop": 4, "cell": 3, "between_sites_of": "W", "no_barrier": "From both sites the guest relaxed to within 1 Å of one place, so it makes no hop between them.", "substitution_energy_eV": {"r²SCAN": 0.55, "PBEsol": 0.64, "RPBE": 0.86}, "binding_to_the_vacancy_eV": {"r²SCAN": 0.27, "PBEsol": 0.36, "RPBE": 0.34}, "barrier_of_the_host's_own_atom_eV": {"r²SCAN": 0.93, "PBEsol": 0.78, "RPBE": 0.89}, "vacancy's_formation_energy_with_no_guest_eV": {"PBEsol": 1.9, "RPBE": 1.42}, "in_r²SCAN": {"with_no_vacancy": {"distance_from_the_site_Å": 0.2, "neighbours": {"W": {"count": 11, "shortest_Å": 2.72, "mean_Å": 2.91}}, "charge_e": 0.01, "volume_Å³": 17.0, "moment_μB": 0.0}, "at_the_start": {"neighbours": {"W": {"count": 8, "shortest_Å": 2.69, "mean_Å": 2.85}}, "charge_e": 0.06, "volume_Å³": 18.6, "moment_μB": 0.0, "atoms_near": "W -0.42 -2.66 -0.17; W -1.66 -1.02 1.94; W 1.75 2.17 -0.04; W 0.46 1.39 -2.39; W -1.21 1.90 1.71; W -0.72 -1.11 -2.59; W 2.80 0.00 -1.05; W 2.11 -1.79 1.16; N 0.19 3.01 -1.12; N -2.54 2.16 -0.72; W 0.19 0.07 3.53"}}}], "run_times": ["r²SCAN relaxations and elastic bands in our DFT code, for a hop into a vacancy, 8 runs (107 atoms): 14 to 108 s each on one H200.", "searches for lower electronic states, and single points in r²SCAN, PBEsol and RPBE, in our DFT code, 15 runs (107 to 108 atoms): 29 to 92 s each on one H200.", "a search for paths on the learned potential PET-MAD-S 1.6, 4 runs (107 atoms): 74 to 914 s each on 4 vCPUs (AMD EPYC).", "r²SCAN relaxations in our DFT code, of a guest on the host's site, 4 runs (108 atoms): 142 to 466 s each on 8 vCPUs (AMD EPYC).", "r²SCAN relaxation of an element's crystal in our DFT code, 2 runs (1 atoms): 9 to 19 s each on 8 vCPUs (AMD EPYC).", "PBEsol relaxation of an element's crystal in our DFT code, 2 runs (1 atoms): 7 to 16 s each on 8 vCPUs (AMD EPYC).", "RPBE relaxation of an element's crystal in our DFT code, 2 runs (1 atoms): 8 to 20 s each on 8 vCPUs (AMD EPYC)."]}